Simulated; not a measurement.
{"material": "amorphous Ge₃₅S₆₅", "family": "selector and phase-change alloys", "design": {"base": "Ge", "second": "S", "second_percent": 65, "third": null, "third_percent": 0, "fourth": null, "fourth_percent": 0}, "nominal_atomic_percent": {"Ge": 35.0, "S": 65.0}, "method": "One cell of this glass, which learned potentials quenched from the melt and DFT then relaxed. One cell's values scatter about the glass's. The melts were cooled under a load, which was chosen to bring six trial glasses near their measured densities. So fast a quench leaves more disorder than a real glass has, and the composition may really crystallise or unmix. VASP then calculated the cells in r²SCAN+rVV10 at one k-point, without spin. A cell counts as relaxed if no force is over 0.15 eV/Å. A learned potential proposes how the ions follow a strain or a field, and directions in which it slides are pinned. That can leave one cell's modulus a fifth too high. The moduli are Voigt's averages, an upper bound. Neighbours are counted within 0.4 Å of the sum of their covalent radii but not across four-membered rings, and their means are over the atoms. The mean bond length averages each kind of bond's median. The formation energy is from the elements' crystals and molecules, whose runs had their own cutoff and k-meshes, with no correction. The electrons' responses are plain r²SCAN's. The spectrum is of independent electrons on a finer mesh, with the empty bands raised by HSE06's shift. Tauc's line is fitted where α is 100,000 to 400,000 per cm. The index is at 1550 nm, from that spectrum alone. The index leaves out the defects' absorption, below the Tauc gap or under 0.25 eV in r²SCAN. A nearly gapless cell's index can be a fifth from the others'.", "check_against_measurements": {"summary": "Against measurements on chalcogenide films and glasses, this method's mean error, and its root-mean-square error in a change, were: density 3% low and 4% (32 cases, and 1 with no value); Young's modulus 14% low and 20% (32 cases); index 7% high and 11% (18 cases); dielectric constant κ 4% high and 24% (8 cases, and 2 with no value); Tauc gap 22% low and 29% (27 cases). Over amorphous materials of all sorts, they were 1% high and 2% for 50 bond lengths, and 1% high and 13% for 53 coordination numbers. Between like materials the Tauc gap did no better than predicting no change. There were too few cases to judge dielectric constant κ. No formation energy or thermal conductivity was compared.", "properties": {"density": {"bar": "met", "least_change_taken_as_resolved": "10%"}, "Young's modulus": {"bar": "missed, with an error in a change of 20%, against a bar of 13% and 44% for predicting no change", "least_change_taken_as_resolved": "22%"}, "refractive index": {"bar": "missed, with an error in a change of 11%, against a bar of 3.5% and 22% for predicting no change", "least_change_taken_as_resolved": "13%"}, "mean bond length": {"bar": "missed, with an error in a change of 2.7% among films, against a bar of 2% and 22% for predicting no change", "least_change_taken_as_resolved": "4%"}, "mean coordination number": {"bar": "missed, with an error in a change of 13% (15% among films), against a bar of 10% and 69% for predicting no change", "least_change_taken_as_resolved": "17%"}}, "failed": {"Tauc gap, between like materials": "an error in a change of 29%, against a bar of 9% and 24% for predicting no change"}}, "atoms_in_the_cell": {"Ge": 35, "S": 65}, "density_g_per_cm3": 2.812, "youngs_modulus_gpa": 16.84, "mean_coordination": 2.68, "mean_bond_length_angstrom": 2.242, "formation_energy_ev_per_atom": -0.286, "static_dielectric_constant": 7.162, "refractive_index": 2.141, "tauc_gap_ev": 2.445, "bulk_modulus_gpa": 11.009, "shear_modulus_gpa": 6.763, "electronic_dielectric_constant": 4.597, "hse06_gap_between_levels_at_gamma_ev": 2.026, "failures": [], "structure_from_the_learned_potential": {"cubic_cell_side_angstrom": 13.902, "positions_angstrom": {"Ge": [[3.961, 4.06, 8.635], [11.675, 9.119, 6.332], [7.84, 3.011, 3.535], [10.186, 6.199, 7.459], [5.434, 0.656, 2.699], [10.618, 13.885, 13.525], [6.122, 6.126, 13.9], [4.616, 8.542, 6.863], [0.536, 3.884, 12.307], [0.022, 0.454, 13.108], [11.189, 5.763, 3.987], [0.187, 3.054, 3.853], [1.472, 6.542, 12.907], [6.351, 5.701, 7.854], [9.13, 3.26, 6.433], [2.304, 0.411, 4.534], [8.167, 13.688, 4.677], [8.045, 12.962, 11.356], [6.05, 3.357, 0.754], [1.799, 10.128, 12.217], [1.703, 12.79, 7.569], [8.583, 6.702, 13.693], [3.35, 8.94, 4.295], [1.776, 3.358, 6.171], [9.809, 11.818, 7.048], [8.52, 10.071, 11.535], [3.249, 10.882, 9.112], [11.084, 8.43, 13.892], [12.854, 11.298, 13.812], [13.662, 8.442, 4.387], [11.611, 3.158, 0.643], [7.711, 13.385, 8.036], [3.568, 8.423, 0.792], [1.607, 1.572, 10.133], [10.11, 7.238, 10.736]], "S": [[11.647, 8.484, 11.762], [2.567, 10.375, 0.394], [2.589, 4.701, 12.267], [11.54, 6.629, 9.158], [1.981, 6.92, 1.114], [13.667, 2.427, 5.942], [1.265, 1.387, 2.826], [3.906, 13.149, 3.489], [6.663, 0.307, 6.262], [4.443, 9.026, 9.007], [0.184, 12.882, 0.884], [9.324, 5.547, 11.925], [12.098, 3.635, 2.984], [1.417, 9.713, 3.577], [3.087, 7.303, 5.787], [12.079, 0.383, 11.866], [4.564, 10.326, 5.557], [5.431, 3.886, 6.945], [9.637, 12.015, 4.822], [3.426, 11.284, 11.271], [1.963, 4.707, 7.913], [9.897, 13.871, 7.915], [7.27, 13.277, 2.672], [8.836, 9.083, 13.663], [3.249, 1.673, 6.126], [1.786, 4.554, 4.292], [13.298, 5.698, 12.836], [13.542, 7.966, 6.589], [11.248, 4.603, 6.342], [5.013, 5.755, 9.66], [7.809, 11.172, 7.824], [1.953, 0.429, 12.027], [10.399, 6.652, 1.154], [6.591, 7.533, 6.651], [1.174, 10.755, 8.345], [8.319, 8.425, 10.078], [0.101, 2.53, 0.188], [12.838, 9.326, 1.005], [13.269, 6.633, 3.243], [3.869, 12.767, 8.082], [4.797, 8.631, 2.605], [11.972, 9.915, 4.292], [13.713, 11.09, 11.76], [0.485, 0.471, 8.572], [5.333, 5.193, 1.858], [6.118, 4.272, 12.631], [1.814, 8.069, 11.34], [5.061, 7.893, 13.07], [9.767, 7.933, 6.144], [8.557, 0.559, 12.906], [3.761, 2.191, 9.845], [11.141, 1.05, 1.446], [11.533, 10.708, 7.865], [6.861, 0.286, 9.896], [9.822, 11.716, 10.785], [5.721, 2.459, 3.95], [10.697, 11.75, 0.236], [8.453, 5.189, 8.514], [1.024, 12.754, 5.456], [9.441, 1.64, 4.355], [6.724, 11.263, 12.003], [13.858, 3.067, 10.363], [8.21, 3.153, 1.355], [8.122, 4.733, 4.844], [4.927, 1.442, 0.656]]}}, "structure_relaxed_by_dft": {"cubic_cell_side_angstrom": 13.979, "positions_angstrom": {"Ge": [[3.912, 4.12, 8.661], [11.716, 9.019, 6.137], [7.888, 2.966, 3.663], [10.25, 6.256, 7.696], [5.39, 0.668, 2.838], [10.84, 13.835, 13.692], [6.231, 6.041, 0.041], [4.617, 8.58, 6.819], [0.553, 3.98, 12.335], [0.129, 0.514, 13.184], [11.269, 6.136, 3.528], [13.872, 3.164, 3.948], [1.504, 6.651, 12.944], [6.329, 5.768, 7.966], [9.077, 3.417, 6.646], [2.14, 0.553, 4.561], [8.149, 13.69, 4.755], [8.224, 12.958, 11.496], [6.086, 3.291, 0.821], [1.914, 10.241, 12.245], [1.606, 12.891, 7.548], [8.642, 6.756, 13.907], [3.397, 8.96, 4.209], [1.571, 3.451, 6.238], [9.947, 11.8, 7.006], [8.45, 10.016, 11.782], [3.198, 10.97, 9.034], [11.134, 8.893, 0.553], [13.235, 11.33, 13.938], [13.749, 8.403, 4.072], [11.658, 3.092, 0.584], [7.9, 13.389, 8.131], [3.743, 8.446, 0.675], [1.597, 1.612, 10.156], [10.201, 7.44, 11.031]], "S": [[11.61, 8.645, 12.195], [2.907, 10.471, 0.266], [2.61, 4.798, 12.253], [11.579, 6.784, 9.394], [2.126, 6.989, 1.058], [13.561, 2.429, 6.034], [1.06, 1.556, 2.893], [3.755, 13.322, 3.59], [6.696, 0.158, 6.409], [4.38, 9.099, 8.95], [0.41, 13.049, 0.866], [9.295, 5.675, 12.055], [11.94, 3.741, 2.951], [1.467, 9.777, 3.512], [3.159, 7.297, 5.685], [12.232, 0.372, 11.991], [4.607, 10.353, 5.493], [5.42, 3.963, 7.005], [9.584, 11.969, 4.797], [3.497, 11.383, 11.175], [1.898, 4.791, 7.979], [10.083, 13.855, 7.867], [7.138, 13.255, 2.804], [8.407, 9.044, 13.829], [3.119, 1.826, 6.119], [1.392, 4.755, 4.432], [13.398, 5.805, 12.864], [13.582, 7.828, 6.27], [11.193, 4.569, 6.689], [4.936, 5.811, 9.733], [8.01, 11.164, 7.954], [2.031, 0.504, 12.04], [10.536, 6.443, 1.138], [6.612, 7.582, 6.752], [1.107, 10.834, 8.298], [8.373, 8.483, 10.194], [0.186, 2.617, 0.147], [13.576, 9.373, 0.815], [13.426, 6.693, 2.734], [3.792, 12.858, 7.968], [4.901, 8.668, 2.548], [11.89, 9.671, 4.0], [13.963, 11.29, 11.81], [0.439, 0.509, 8.604], [5.346, 5.135, 1.886], [6.21, 4.159, 12.759], [1.911, 8.17, 11.384], [5.117, 7.717, 13.03], [9.738, 7.999, 6.375], [8.757, 0.422, 13.113], [3.744, 2.219, 9.82], [11.32, 1.01, 1.52], [11.798, 10.737, 7.566], [7.167, 0.312, 9.998], [9.923, 11.593, 11.054], [5.75, 2.446, 4.105], [11.042, 11.713, 0.374], [8.417, 5.21, 8.619], [0.883, 12.916, 5.446], [9.435, 1.538, 4.477], [6.73, 11.396, 12.064], [13.916, 3.093, 10.414], [8.224, 3.01, 1.467], [8.226, 4.779, 4.826], [4.896, 1.41, 0.779]]}}, "run_times": ["melt and quench on a learned NEP in LAMMPS, and an anneal on PET-MAD-S 1.6, 6 runs (100 atoms): 862 to 2,202 s each on 4 vCPUs (AMD EPYC, Intel Xeon).", "r²SCAN+rVV10 relaxation in VASP, 6 runs (100 atoms): 244 to 1,373 s each on 16 vCPUs (AMD EPYC, Intel Xeon).", "r²SCAN response to a field in VASP, 4 runs (100 atoms): 1,299 to 2,143 s each on 16 vCPUs (AMD EPYC, Intel Xeon).", "r²SCAN+rVV10 force constants in VASP, 4 runs (100 atoms): 427 to 1,240 s each on 16 vCPUs (AMD EPYC, Intel Xeon).", "r²SCAN+rVV10 elastic constants in VASP, 6 runs (100 atoms): 688 to 1,077 s each on 16 vCPUs (AMD EPYC, Intel Xeon).", "HSE06 levels in VASP, 4 runs (100 atoms): 141 to 526 s each on 16 vCPUs (AMD EPYC, Intel Xeon).", "r²SCAN optical spectrum in VASP, 4 runs (100 atoms): 365 to 1,320 s each on 16 vCPUs (AMD EPYC, Intel Xeon)."]}